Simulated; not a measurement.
{"material": "WIr₃ on 4H-SiC(0001)", "family": "contacts to silicon carbide", "design": {"semiconductor": "4H-SiC", "face": "(0001)", "contact": "WIr3"}, "name": "WIr₃ on 4H-SiC(0001)", "semiconductor": "4H-SiC", "semiconductor_face": "(0001)", "contact": "WIr3", "contact_structure": "relaxed from COD 1538094", "contact_space_group": "P6_3/mmc", "spin": "none, so any magnetic order is left out", "terminating_element": null, "segregated_element": null, "method": "Periodic cells of alternating semiconductor and contact, each with two interfaces and its own orientation of the contact, which takes the strain. The learned potential PET-MAD chose each cell's endings and arrangement. Our DFT code then relaxed all but the semiconductor's middle in r²SCAN (PAW, 480 eV). A barrier joins r²SCAN's Fermi level to the bulk's HSE06 band edges through the electrostatic potential in that middle, with spin–orbit coupling in the valence edge. It is the named face's, and the interface energy is the mean of that face's and the opposite one's. The interface energy is against the bulk semiconductor and the strained contact, whose strain energy is the learned potential's, at the chemical potentials given, and against the pure element for any added atoms. A relaxation has settled once its forces are under 0.12 eV/Å and the next step promises under 0.03 eV, or once they are under 0.35 eV/Å and two steps have gained under 0.03 eV.", "check_against_measurements": {"summary": "This method failed its comparison with measurements on such contacts. Against 8 published barriers of cleanly laid or reacted contacts on bare 6H-SiC, it was 0.39 eV off (root mean square), and 0.18 eV too high on average. Seven more, on oxygen-covered 3C-SiC, were 0.71 eV too low. Over all 15, the difference between two contacts was 0.51 eV off, which is worse than the 0.41 eV of predicting none, and had the right sign in only 12 of 23 pairs that differ by 0.2 eV or more. Most compounds, and interface energies, are unchecked. The calculated gaps are 0.11 to 0.14 eV under the measured ones in Hara's thesis (Kyoto University). So these values are this method's, and aren't known to be a real contact's.", "properties": {}}, "notes": ["with one cell, the barrier is that of the arrangement found, and another search could give a different one", "on this polar face the barrier is rough, as the potential's slope in the semiconductor's middle is followed in a straight line to the face", "every interface is clean and at 0 K; the search lets the outer 3 to 4 Å of each crystal mix, which for a reactive metal can take up most or all of the contact, as that may be only 11 Å thick", "the search is short and can miss the lowest arrangement, and the barriers have no image lowering or band bending", "the k-mesh is shifted to leave out the zone's centre, so states at a band's very edge aren't sampled; a negative barrier means that the Fermi level lies in the band, and its size is rough", "VASP supplied the band edges' small steps from the k-mesh to the true extrema, and the spin–orbit shift", "the search could add or remove outer atoms, so the element that meets the contact needn't be the one that usually ends this face"], "electron_barrier_eV": 1.6, "hole_barrier_eV": 1.53, "hse06_band_gap_eV": 3.14, "interface_energy_J_per_m2": 0.95, "values_are": "means over the cells", "cells_without_a_result": 0, "barrier_standard_error_eV": 0.27, "barrier_standard_error_is": "from the 0.27 eV by which such a contact's cells usually scatter", "chemical_potentials_against_the_elements_eV": {"Si": -0.36, "C": -0.36, "W": -0.73, "Ir": -0.24}, "cells": [{"contact_face": "(0001)", "contact_strains_percent": [-3.3, -3.3], "area_angstrom2": 24.6, "formula": "C24Ir18Si28W5", "electron_barrier_eV": 1.6, "hole_barrier_eV": 1.53, "interface_energy_J_per_m2": 0.95, "rough_electron_barrier_at_the_opposite_face_eV": 0.7, "k_mesh": [6, 6, 1], "largest_force_eV_per_angstrom": 0.053, "relaxation_settled": true, "thickest_mixed_layer_angstrom": 0.8, "contact_atoms": 23, "contact_atoms_over_3.6_angstrom_from_the_semiconductors": 12, "structure_from_the_learned_potential": {"lattice_angstrom": [[0.0, 5.327, 0.0], [-4.614, -2.664, 0.0], [-1.532, -2.683, 35.595]], "species": ["Ir", "Ir", "Ir", "W", "Si", "Ir", "Ir", "Ir", "Si", "Si", "Si", "C", "C", "C", "Si", "Si", "Si", "C", "C", "C", "Si", "Si", "Si", "C", "C", "C", "Si", "Si", "Si", "C", "C", "C", "Si", "Si", "Si", "C", "C", "C", "Si", "Si", "Si", "C", "C", "C", "Si", "Si", "Si", "C", "C", "C", "Si", "Si", "Si", "C", "C", "C", "Si", "Si", "Si", "W", "Ir", "Ir", "Ir", "Ir", "Ir", "Ir", "W", "Ir", "Ir", "Ir", "W", "Ir", "Ir", "Ir", "W"], "cartesian_positions_angstrom": [[-3.048, 2.693, -13.94], [-0.783, 3.968, -13.934], [-0.805, 1.369, -13.927], [-3.082, 0.014, -13.754], [-4.608, 2.663, -12.108], [-0.001, 3.097, -11.349], [-1.924, 1.107, -11.336], [-2.682, 3.77, -11.343], [-4.589, -1.22, -9.735], [-3.374, 1.914, -9.734], [-1.265, -0.707, -9.731], [-4.611, -0.896, -7.876], [-3.085, 1.773, -7.875], [-1.536, -0.883, -7.874], [-1.543, 0.89, -7.238], [-4.616, 0.88, -7.238], [-3.072, 3.552, -7.238], [-1.54, 0.89, -5.353], [-3.073, -1.775, -5.352], [-4.614, 0.884, -5.353], [-4.614, -0.889, -4.718], [-1.537, 4.44, -4.718], [-3.076, 1.775, -4.718], [-4.614, -0.888, -2.836], [-1.538, 4.44, -2.836], [-3.076, 1.776, -2.836], [-3.076, 0.0, -2.205], [0.0, 0.0, -2.205], [-1.538, 2.664, -2.205], [-3.076, 0.0, -0.312], [0.0, 0.0, -0.312], [-1.538, 2.664, -0.312], [-4.614, -0.888, 0.312], [-1.538, 4.44, 0.312], [-3.076, 1.776, 0.312], [-4.614, -0.888, 2.199], [-1.538, 4.44, 2.199], [-3.076, 1.776, 2.199], [-1.538, 0.888, 2.83], [-3.076, -1.776, 2.83], [-4.614, 0.888, 2.83], [-1.54, 0.89, 4.723], [-3.072, -1.773, 4.723], [-4.612, 0.886, 4.724], [-4.614, -0.895, 5.351], [-1.53, 4.443, 5.351], [-3.081, 1.782, 5.351], [-3.087, 1.786, 7.238], [-4.614, -0.9, 7.238], [-1.524, 4.446, 7.238], [-3.075, 0.002, 7.842], [-1.537, 2.665, 7.855], [-4.614, 2.666, 7.921], [-3.075, 0.002, 9.691], [-1.538, 2.666, 9.718], [-4.615, 2.666, 9.906], [-3.016, 1.728, 10.426], [-4.599, -0.808, 10.427], [-1.611, -0.913, 10.427], [-4.612, 2.654, 12.761], [-2.339, 1.347, 12.715], [-2.266, 4.007, 12.718], [-4.614, -0.052, 12.719], [-3.077, 2.665, 14.943], [-0.777, 1.316, 14.944], [-0.758, 3.979, 14.942], [-3.075, -0.009, 14.956], [-2.302, 1.332, 17.198], [-2.3, 3.979, 17.199], [-0.011, 2.655, 17.198], [-4.613, 2.656, 17.238], [-0.768, 1.327, 19.485], [-3.073, 2.653, 19.488], [-0.774, 3.985, 19.483], [-3.076, -0.007, 19.36]]}, "structure_relaxed_in_r2scan": {"lattice_angstrom": [[0.0, 5.327, 0.0], [-4.614, -2.664, 0.0], [-1.492, -2.669, 35.56]], "species": ["Ir", "Ir", "Ir", "W", "Si", "Ir", "Ir", "Ir", "Si", "Si", "Si", "C", "C", "C", "Si", "Si", "Si", "C", "C", "C", "Si", "Si", "Si", "C", "C", "C", "Si", "Si", "Si", "C", "C", "C", "Si", "Si", "Si", "C", "C", "C", "Si", "Si", "Si", "C", "C", "C", "Si", "Si", "Si", "C", "C", "C", "Si", "Si", "Si", "C", "C", "C", "Si", "Si", "Si", "W", "Ir", "Ir", "Ir", "Ir", "Ir", "Ir", "W", "Ir", "Ir", "Ir", "W", "Ir", "Ir", "Ir", "W"], "cartesian_positions_angstrom": [[-3.078, 2.69, -13.966], [-0.82, 3.944, -13.924], [-0.861, 1.35, -13.948], [-3.123, -0.002, -13.701], [-4.622, 2.666, -12.146], [-0.014, 3.096, -11.319], [-1.932, 1.114, -11.316], [-2.676, 3.768, -11.349], [-4.581, -1.244, -9.734], [-3.407, 1.92, -9.732], [-1.257, -0.682, -9.736], [-4.61, -0.897, -7.874], [-3.087, 1.778, -7.873], [-1.534, -0.879, -7.875], [-1.543, 0.892, -7.242], [-4.617, 0.884, -7.242], [-3.073, 3.554, -7.24], [-1.542, 0.891, -5.351], [-3.071, -1.773, -5.35], [-4.615, 0.884, -5.351], [-4.614, -0.889, -4.721], [-1.536, 4.441, -4.721], [-3.078, 1.777, -4.721], [-4.614, -0.888, -2.836], [-1.538, 4.44, -2.836], [-3.076, 1.776, -2.836], [-3.076, 0.0, -2.205], [0.0, 0.0, -2.205], [-1.538, 2.664, -2.205], [-3.076, 0.0, -0.312], [0.0, 0.0, -0.312], [-1.538, 2.664, -0.312], [-4.614, -0.888, 0.312], [-1.538, 4.44, 0.312], [-3.076, 1.776, 0.312], [-4.614, -0.888, 2.199], [-1.538, 4.44, 2.199], [-3.076, 1.776, 2.199], [-1.538, 0.888, 2.83], [-3.076, -1.776, 2.83], [-4.614, 0.888, 2.83], [-1.544, 0.889, 4.72], [-3.073, -1.772, 4.72], [-4.612, 0.883, 4.72], [-4.616, -0.898, 5.347], [-1.528, 4.443, 5.347], [-3.085, 1.782, 5.348], [-3.088, 1.786, 7.232], [-4.614, -0.903, 7.231], [-1.527, 4.445, 7.231], [-3.076, 0.002, 7.834], [-1.537, 2.663, 7.844], [-4.616, 2.663, 7.919], [-3.076, 0.001, 9.671], [-1.539, 2.664, 9.693], [-4.614, 2.666, 9.942], [-2.992, 1.714, 10.421], [-4.602, -0.781, 10.421], [-1.635, -0.928, 10.42], [-4.613, 2.66, 12.614], [-2.342, 1.344, 12.72], [-2.272, 4.009, 12.713], [-4.615, -0.042, 12.718], [-3.084, 2.665, 14.912], [-0.777, 1.312, 14.91], [-0.759, 3.987, 14.918], [-3.078, -0.011, 14.887], [-2.307, 1.333, 17.17], [-2.3, 3.981, 17.156], [-0.007, 2.646, 17.161], [-4.613, 2.657, 17.167], [-0.776, 1.323, 19.434], [-3.076, 2.65, 19.432], [-0.779, 3.982, 19.424], [-3.078, -0.013, 19.331]]}}], "notes_on_the_results": {"notes": ["the chemical potentials given are in the middle of the range that the two crystals allow; the search could add or remove atoms at those, as if from a reservoir, and the interface energy includes what that gained; had the two crystals been their only source, with pure elements left over, the same cells would give about 1.7 J/m², or less if those elements reacted in turn"]}, "run_times": ["structure search with the learned potential PET-MAD, 2 runs (75 to 155 atoms): 509 to 858 s each on 16 vCPUs (AMD EPYC, Intel Xeon).", "r²SCAN relaxation in our DFT code (75 atoms): 155 s on 16 vCPUs (Intel Xeon).", "r²SCAN single point in our DFT code (75 atoms): 120 s on 16 vCPUs (AMD EPYC)."]}